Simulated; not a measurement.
{"step": "cyclo[CCCHCHCH]* → CHCHCHCC*", "face": "β-Mo₂N(001)", "about": "Part of a network of reactions for the thermal atomic layer deposition of Mo2N on itself. The slab was cut from the crystal at rev-vdW-DF2's lattice (a = 4.244, c = 7.987 Å), and is 10.3 Å thick, with its lowest 67% of atoms held and Mo and N outermost. In rev-vdW-DF2 it had the lowest surface energy of 12 endings with the film's own formula, of 8 low-index faces that aren't polar, each in its smallest cell. In rev-vdW-DF2's tests of this slab with Cl, CO and an adatom, a finer k-mesh than the energies' moved an energy of adsorption by up to 0.03 eV (1.3%), a wider cell (where the site was the same) by 0.01 eV (0.4%), and more held layers by 0.01 eV (0.6%), where the percentages are of those energies' mean size. In rev-vdW-DF2 3.5% of the bulk crystal's phonon modes are imaginary, down to 125i cm⁻¹, so it may distort, though this slab didn't. By that functional's static energies this ending would take up more N wherever the film is stable, so a lone fragment here binds to a face that would probably be partly covered. Vibrations are taken on a rigid slab, so by the reduced mass the stretch of a bond to one of its N, other than H's, can be a quarter or more too low. The film is taken to be this form of the crystal, though it may grow in another, or be amorphous.", "method": "Plane-wave PAW DFT in our DFT code. rev-vdW-DF2 made the structures and vibrations, from starts that learned potentials proposed, and r²SCAN+rVV10, optB88-vdW and RPBE are single points on those structures. optB88-vdW is close kin to rev-vdW-DF2, so their agreement shows little, and RPBE has no dispersion, so it binds large fragments too weakly. A star marks what is adsorbed. Each fragment is alone in its cell on a clean face, where a film that grows is crowded and rough. Energies are electronic, with no zero-point energy unless they say so. The slab is Mo72N36, with its lowest 72 atoms held, in a cell of 1.08 nm² by 27.5 Å, with a dipole correction. Its k-mesh is 2×2 shifted for structures and 3×3 shifted for energies, which are extrapolated from a Gaussian smearing of 0.2 eV. Each energy had a search for lower electronic states. rev-vdW-DF2's also tested for a magnet, and the other methods have spin only where it found one. Wavenumbers are with the slab held still, so by the reduced mass the stretch of a bond to one of its atoms is too low, by up to about half where that atom is much the lighter. Reactants and products are each at their lowest found, and apart, from runs that aren't among those timed here. Atoms count as bonded within 1.22 times the sum of their covalent radii plus 0.1 Å, and hollows of different stacking aren't told apart.", "search": "The learned potential PET-MAD began 18 scans and 40 guesses with the bonds half made, and refined the lowest, which it also tried at 24 other places. Another learned potential climbed from 32 copies of the lowest tops. DFT tried 3 of the lowest paths, and a lower one may exist. Moves between sites and conformers are taken to be faster than the step. One calculator jumped between all these structures, which is the likely cause of any warning on its trajectory's energy.", "known_errors": ["Against 15 barriers of small molecules on Ru, Rh, Ir and NiAl, derived from measurements (three are those of functionals that match molecular beams, one of them RPBE), the mean absolute error was 0.41 eV (46% of the mean size) in rev-vdW-DF2, 0.50 (55%) in r²SCAN+rVV10, 0.35 (39%) in optB88-vdW and 0.16 (18%) in RPBE. On average rev-vdW-DF2 put the 7 from the gas 0.56 eV (77%) too low, the 5 splittings on the surface 0.29 eV (31%) too low and the 3 recombinations 0.28 eV (22%) too high. In rev-vdW-DF2, 29 differences between them of over 0.2 eV (0.87 on average) were 58% off, and 86% had the right sign. So rev-vdW-DF2 missed our pass mark (0.2 eV and 25%, with differences under 50% off and 85% right in sign). RPBE met it. Trends between faces are barely tested. No measured case had a halogen, a precursor or a large ligand, or was on Mo or a silicide.", "A random 162 steps were searched again on PET-MAD alone, about three times as hard and from another seed. In rev-vdW-DF2 its top was over 0.1 eV lower (about 14% of a typical barrier) in 24, and that much higher in 11. Only 10 of the lower ones were converged saddles that lead to the products, and those were at most 0.5 eV lower.", "As a test of the program alone, VASP made r²SCAN+rVV10 single points on the same structures for 1099 steps of smaller fragments without spin. Its barriers differed from our DFT code's by a mean 0.004 eV (0.6% of their mean size), and by at most 0.03."], "outcome": "The top is a saddle that was converged on DFT's forces, with a negative curvature along its mode. DFT relaxations from its two sides gave the structures before and after it. Those could stop at 0.05 eV/Å, so either may be a shelf and no true minimum.", "top_above_the_reactants_eV": {"rev-vdW-DF2": 1.26, "r²SCAN+rVV10": 1.32, "optB88-vdW": 1.29, "RPBE": 1.26, "range": "0.06 eV, 5% of their mean size (0.06 eV without RPBE)"}, "reaction_energy_eV": {"rev-vdW-DF2": 0.0, "r²SCAN+rVV10": -0.08, "optB88-vdW": 0.01, "RPBE": 0.1, "range": "0.18 eV, of values near zero (0.09 eV without RPBE)", "signs": "differ, but only by RPBE's"}, "rates": {"about": "By transition-state theory, at kT/h over the highest in free energy of the top and the two sides, with no tunnelling, diffusion or count of equivalent paths. Where two fragments meet, a constant is per site, and is to be multiplied by both coverages. The adsorbate's atoms vibrate harmonically on a rigid slab, with imaginary modes and those under 50 cm⁻¹ raised to that, which understates the entropy of what is loosely bound.", "°C": [200, 300, 400], "forward": {"rev-vdW-DF2_zero_point_change_to_the_top_eV": -0.08, "rev-vdW-DF2_prefactor_over_the_top_at_300_°C_per_s": "1.1e+13", "log10_rate_constant_per_s": {"rev-vdW-DF2": [0.4, 2.7, 4.3], "r²SCAN+rVV10": [-0.3, 2.1, 3.8], "optB88-vdW": [0.1, 2.4, 4.0], "RPBE": [0.5, 2.7, 4.3], "range": [0.8, 0.6, 0.5], "range_without_RPBE": [0.7, 0.6, 0.5]}}, "backward": {"rev-vdW-DF2_zero_point_change_to_the_top_eV": -0.02, "rev-vdW-DF2_prefactor_over_the_top_at_300_°C_per_s": "1.1e+13", "log10_rate_constant_per_s": {"rev-vdW-DF2": [-0.3, 2.1, 3.7], "r²SCAN+rVV10": [-1.8, 0.8, 2.7], "optB88-vdW": [-0.5, 1.9, 3.6], "RPBE": [0.9, 3.1, 4.6], "range": [2.7, 2.3, 1.9], "range_without_RPBE": [1.5, 1.3, 1.0]}}}, "in_rev-vdW-DF2": {"apart": {"cyclo[CCCHCHCH]*": "C to 2 Mo (×2); C to 1 Mo (×2)", "CHCHCHCC*": "C to 4 Mo; C to 2 Mo (×2); C to 1 Mo (×2)"}, "along_the_path": {"before": {"eV_against_the_top_on_the_structures_mesh": -1.27, "parting_C2–C3_Å": 1.46, "bonded": "C to 2 Mo (×2); C to 1 Mo (×2)"}, "top": {"eV_against_the_top_on_the_structures_mesh": 0.0, "parting_C2–C3_Å": 2.07, "bonded": "C to 2 Mo; C to 4 Mo; C to 1 Mo (×2)"}, "after": {"eV_against_the_top_on_the_structures_mesh": -0.43, "parting_C2–C3_Å": 2.67, "bonded": "C to 2 Mo; C to 5 Mo; C to 1 Mo (×2)"}}, "at_the_top": {"bonds_to_the_slab_Å": {"C1–Mo(s)": [2.12, 2.27], "C2–Mo(s)": [2.05, 2.18, 2.49, 2.56], "C3–Mo(s)": [2.2], "C7–Mo(s)": [2.4]}, "own_bonds_Å": {"C1–C2": 1.41, "C3–H4": 1.1, "C3–C5": 1.37, "C5–H6": 1.1, "C1–C7": 1.43, "C5–C7": 1.46, "C7–H8": 1.09}, "bader_charge_e": -1.4, "bader_charges_e": {"C1": -0.38, "C2": -0.63, "C3": -0.3, "H4": 0.03, "C5": -0.02, "H6": 0.03, "C7": -0.17, "H8": 0.03}, "work_function_eV": {"clean": 4.15, "with_it": 4.15}, "d_band_centre_of_the_bonded_atoms_when_clean_eV": -0.3, "largest_move_of_a_slab_atom_Å": 0.17, "wavenumbers_cm-1": "422i 157 195 253 301 338 350 464 566 642 658 755 826 862 971 1044 1069 1211 1283 1300 1426 2997 3037 3088", "structure_Å": "C1 0.00 0.00 1.39; C2 1.30 0.05 0.85; C3 2.08 1.60 1.98; H4 3.03 1.76 2.51; C5 0.90 1.79 2.65; H6 0.87 2.37 3.58; C7 -0.32 1.15 2.18; H8 -1.26 1.25 2.73; Mo(s) -0.53 -1.25 -0.24; Mo(s) -0.48 1.58 -0.18; Mo(s) 2.41 1.61 -0.19; Mo(s) 2.42 -1.27 -0.26"}}, "run_times": ["a search for a fragment's poses with the learned potential PET-MAD (116 atoms): 747 s on 16 vCPUs (AMD EPYC).", "a search for a step's saddles with the learned potential PET-MAD (116 atoms): 965 s on 16 vCPUs (Intel Xeon).", "rev-vdW-DF2 search for a saddle and its ends in our DFT code, with the learned potential PET-MAD choosing the steps, 2 runs (116 atoms): 1,070 to 3,293 s each on 16 vCPUs (Intel Xeon).", "rev-vdW-DF2 relaxation of a slab in our DFT code (108 atoms): 56 s on 16 vCPUs (AMD EPYC).", "rev-vdW-DF2 single point on a slab in our DFT code, with a search for lower electronic states, 3 runs (108 to 116 atoms): 31 to 1,487 s each on 16 vCPUs (AMD EPYC, Intel Xeon).", "r²SCAN+rVV10 single point on a slab in our DFT code, with a search for lower electronic states, 2 runs (108 to 116 atoms): 221 to 227 s each on 16 vCPUs (AMD EPYC).", "optB88-vdW single point on a slab in our DFT code, with a search for lower electronic states, 2 runs (108 to 116 atoms): 95 to 163 s each on 16 vCPUs (Intel Xeon).", "RPBE single point on a slab in our DFT code, with a search for lower electronic states, 2 runs (108 to 116 atoms): 114 to 122 s each on 16 vCPUs (Intel Xeon).", "searches for saddles and their ends with a learned potential, and not DFT (116 atoms): 39 s on one shared H100.", "rev-vdW-DF2 force constants of an adsorbate by finite differences in our DFT code, 2 runs (116 atoms): 1,010 to 3,000 s each on 16 vCPUs (Intel Xeon)."]}